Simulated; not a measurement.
{"series": "Single impacts of Ar on bare Ru(0001), after adding 15.9 O per nm², along the normal, aimed at a point 0.1 Å from the highest atom, which is O", "what_changes": "the impact's energy", "about": "These values are gathered from the members' own records, and the series may have further members that aren't given here. A pair of members is compared in the methods that have both. The methods disagree on it if two put it in opposite orders, each by more than any stated margin, and it's otherwise too close to tell if one is within that margin. Signs are counted likewise. A percentage is null where the mean size is within the margin. Agreement between methods doesn't show that they're right.", "quantities": [{"quantity": "the share of its energy that the projectile takes away, in %", "methods_and_checks": ["Each value is from one trajectory of a neutral atom into a slab at rest, by Born–Oppenheimer dynamics in VASP in the functional that is named. It hasn't been checked against measurements. The periodic cells are small, which can change what leaves and the damage. Such cells were tested against much larger ones with Ar, on a learned potential. Where either cell lost an atom off its top, both lost as many in about 70%. The counts of broken bonds differed by 28% of their mean. Bonds are judged by distance."], "members": [{"member": "25 eV", "note": "In r²SCAN: The Ar is reflected, and keeps 6.00 eV (24.0% of its energy). Nothing else leaves within 702 fs. No bond is left broken or new. Its own record lists a doubt.", "r²SCAN": 24.0}, {"member": "50 eV", "note": "In r²SCAN: The Ar is reflected, and keeps 8.59 eV (17.2% of its energy). Nothing else leaves within 701 fs. Once relaxed, atoms of the slab that have moved by over 1 Å: 1 Ru and 2 O (the deepest began level with the host's top). The furthest move is 2.78 Å. Bonds between its remaining atoms that are broken: 4 Ru–O and 3 Ru–Ru. New ones: 3 Ru–O (1.96 to 1.97 Å). Its own record lists a doubt.", "r²SCAN": 17.2}]}, {"quantity": "the projectile's greatest depth beneath the host's highest atom, in Å", "methods_and_checks": ["Each value is from one trajectory of a neutral atom into a slab at rest, by Born–Oppenheimer dynamics in VASP in the functional that is named. It hasn't been checked against measurements."], "members": [{"member": "25 eV", "note": "Its own record lists a doubt.", "r²SCAN": -1.86}, {"member": "50 eV", "note": "Its own record lists a doubt.", "r²SCAN": -1.41}]}, {"quantity": "the greatest kinetic energy of any of the slab's atoms, in eV", "methods_and_checks": ["Each value is from one trajectory of a neutral atom into a slab at rest, by Born–Oppenheimer dynamics in VASP in the functional that is named. It hasn't been checked against measurements."], "members": [{"member": "25 eV", "note": "Its own record lists a doubt.", "r²SCAN": 10.31}, {"member": "50 eV", "note": "Its own record lists a doubt.", "r²SCAN": 29.25}]}, {"quantity": "the potential energy at the step with the greatest force on the projectile, in eV", "methods_and_checks": ["Single points in VASP on structures from one r²SCAN trajectory for each member, counted from the slab at rest and the projectile far away. All the methods share those structures, and what an impact leaves is partly chance, so their agreement doesn't make a jump between members a trend. No such energy has been checked against a measurement."], "members": [{"member": "25 eV", "note": "Its own record lists a doubt.", "r²SCAN": 13.51, "r²SCAN+rVV10": 13.27, "PBEsol": 12.83, "RPBE": 14.35}, {"member": "50 eV", "note": "Its own record lists a doubt.", "r²SCAN": 21.16, "r²SCAN+rVV10": 20.93, "PBEsol": 20.61, "RPBE": 22.28}], "agreement": {"margin": 0.2, "all methods": {"on_each_member's_sign": {"agree": 2, "disagree": 0}, "on_each_pair's_order": {"agree": 1, "disagree": 0}}, "r²SCAN+rVV10 against r²SCAN": {"on_each_member's_sign": {"agree": 2, "disagree": 0}, "on_each_pair's_order": {"agree": 1, "disagree": 0}, "mean_difference": -0.235, "mean_absolute_difference_as_percent_of_the_mean_size": 1.4, "mean_absolute_difference_in_changes_between_members_as_percent_of_their_mean_size": 0.1}, "PBEsol against r²SCAN": {"on_each_member's_sign": {"agree": 2, "disagree": 0}, "on_each_pair's_order": {"agree": 1, "disagree": 0}, "mean_difference": -0.615, "mean_absolute_difference_as_percent_of_the_mean_size": 3.5, "mean_absolute_difference_in_changes_between_members_as_percent_of_their_mean_size": 1.7}, "RPBE against r²SCAN": {"on_each_member's_sign": {"agree": 2, "disagree": 0}, "on_each_pair's_order": {"agree": 1, "disagree": 0}, "mean_difference": 0.98, "mean_absolute_difference_as_percent_of_the_mean_size": 5.7, "mean_absolute_difference_in_changes_between_members_as_percent_of_their_mean_size": 3.7}}}]}